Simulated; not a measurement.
{"formula": "Sr2MnGe2OS6", "space_group": "P-42_1m", "property": "orbital make-up of the electronic states", "method": {"name": "r²SCAN, with Löwdin's projections of the states", "program": "our DFT code", "known_error": "In our tests on 61 crystals, our DFT code and VASP agreed within 0.05 eV on a centre and 1 point on a share nine times in ten, but another choice of orbitals often changes a share by 10 to 60% of itself, and typically moves a centre by 0.1 eV, or by 0.3 for an early metal's d and 0.7 for a metal's p."}, "notes": ["Our DFT code projects the states on free atoms' orbitals, made orthogonal by Löwdin's method, and our own script averages over energy, so counts and shares are approximate.", "A shell's centre is the mean energy of the middle 80% of its filled states, over all its element's atoms, and its marks are the means around their 10% and 90% points. Its count includes its share of the bonds, so a formally empty shell has one too.", "Energies are from the valence-band top, and states are counted down to −12 eV, or −17 for Ge 4s. A shell may have gaps between its marks, so its centre is a mean and needn't be a level. Weight in a distant band can pull a mark far out, and the centre too.", "The shares of the highest filled and the lowest empty state are means over any states that are degenerate with them. Those within 0.3 eV can differ, since a flatter band nearby can outweigh that state.", "The rest of the states lies in shells that aren't named, such as most elements' outer s, or in no orbital, as between the atoms. Most metals' empty p shells aren't projected on, so their neighbours' counts and shares take in part of that weight.", "The empty d shell of Sr is projected on for the shares, and not for the counts.", "The d shell of Sr is wide enough to take in part of the neighbours' states, so its weight in the filled states can be too high.", "The remaining notes are on the crystal's structure and ground state.", "r²SCAN can choose the wrong magnetic order, or give one to a crystal that really has none."], "caution": "Some of these results are doubtful; see the notes after them.", "structure": {"cell": {"a": 9.544, "c": 6.217}, "sites": [["Sr", "4e", 0.1577, 0.6577, 0.4956], ["Mn", "2a", 0, 0, 0], ["Ge", "4e", 0.3748, 0.8748, 0.0847], ["O", "2c", 0, 0.5, 0.7971], ["S", "4e", 0.3663, 0.8663, 0.7388], ["S", "8f", 0.0621, 0.1796, 0.7487]], "relaxed_in": "r²SCAN", "starting_structure": "a measured one from the Crystallography Open Database"}, "values": {"filled_shells": {"Mn 3d": {"electrons_per_atom": 5.3, "centre_eV": -2.04, "lower_mark_eV": -3.5, "upper_mark_eV": -0.2}, "Ge 4s": {"electrons_per_atom": 1.0, "centre_eV": -9.74, "lower_mark_eV": -13.5, "upper_mark_eV": -5.8}, "Ge 4p": {"electrons_per_atom": 1.5, "centre_eV": -4.6, "lower_mark_eV": -11.0, "upper_mark_eV": -2.1}, "O 2p": {"electrons_per_atom": 5.0, "centre_eV": -4.16, "lower_mark_eV": -7.6, "upper_mark_eV": -1.9}, "S 3p": {"electrons_per_atom": 4.9, "centre_eV": -2.01, "lower_mark_eV": -4.4, "upper_mark_eV": -0.5}}, "shares_within_0.3_eV_of_the_valence_band_top_percent": {"S 3p": 59, "Mn 3d": 32, "Sr 4d": 2, "Ge 4p": 1, "O 2p": 1, "the rest": 4}, "shares_within_0.3_eV_of_the_conduction_band_bottom_percent": {"Mn 3d": 36, "Ge 4s": 22, "S 3p": 21, "Sr 4d": 5, "Ge 4p": 3, "O 2p": 1, "the rest": 12}, "shares_of_the_highest_filled_state_percent": {"S 3p": 59, "Mn 3d": 32, "O 2p": 3, "Sr 4d": 1, "the rest": 4}, "shares_of_the_lowest_empty_state_percent": {"Mn 3d": 27, "Ge 4s": 25, "S 3p": 20, "Sr 4d": 8, "Ge 4p": 3, "O 2p": 1, "the rest": 17}}, "ground_state": {"method": "r²SCAN", "program": "our DFT code", "energy_above_hull_meV_per_atom": 0, "magnetic_order": "antiferromagnetic"}, "notes_on_the_results": {"notes": ["What a shell has below the lowest energy that is counted, as in the 2s bands of N, O and F, is left out, so its count can be short. That limit may run through a band here, so the marks and centres of Ge 4p may depend on it.", "The remaining notes are on the crystal's structure and ground state.", "Without a U, the gap in r²SCAN of a compound with moments on an open d shell can be several times too narrow."]}, "run_times": {"this_property": ["Our DFT code, r²SCAN single point with density of states, 2 runs (24 atoms, 36 k-points, 324-point k-mesh for the density of states, spin-polarised): 2.2 to 2.4 min each on 16 vCPUs (AMD EPYC).", "Of these, the runs added for the analysis of the shells (methods run: r²SCAN) used 38 vCPU-minutes.", "Of these, the runs added for the analysis of the band edges (methods run: r²SCAN) used 36 vCPU-minutes.", "A calculation may also rest on runs that weren't added for it."]}}